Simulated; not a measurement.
{"formula": "C4H4N4O2", "space_group": "P2_1/c", "property": "electric field gradients and quadrupole couplings", "method": {"name": "r²SCAN+rVV10", "program": "dft", "known_error": "In our tests on 74 crystals, 83 quadrupole couplings of various elements lay typically 10% from the measured ones, and within 25% four times in five, though small ones can be far off."}, "notes": ["The gradients are for atoms at rest. Vzz is the tensor's principal value of largest size. A coupling is the size of eQVzz/h, for the isotope's tabulated quadrupole moment Q (Stone, IAEA, INDC(NDS)-0833, 2021). A site's number counts its element's sites in the structure's order.", "Our tests had no ²H, and no ¹⁴N in a molecule. Where water or a CH₃, NH₃ or NH₄ group turns, a measured coupling is an average, and can be far smaller.", "The remaining notes are on the crystal's structure and ground state.", "In a crystal of molecules, the gap in r²SCAN+rVV10 was typically 35 to 45% narrower than by G₀W₀ in our tests."], "caution": "Some of these results are doubtful; see the notes after them.", "values": {"sites": {"C1": {"Vzz_1e21_V_per_m2": 2.78, "asymmetry": 0.17}, "C2": {"Vzz_1e21_V_per_m2": 2.75, "asymmetry": 0.6}, "C3": {"Vzz_1e21_V_per_m2": 4.5, "asymmetry": 0.49}, "C4": {"Vzz_1e21_V_per_m2": 4.41, "asymmetry": 0.47}, "H1": {"Vzz_1e21_V_per_m2": 3.56, "asymmetry": 0.12, "isotope": "2H", "quadrupole_coupling_size_MHz": 0.246, "highest_NQR_line_MHz": 0.192}, "H2": {"Vzz_1e21_V_per_m2": 2.62, "asymmetry": 0.04, "isotope": "2H", "quadrupole_coupling_size_MHz": 0.181, "highest_NQR_line_MHz": 0.138}, "H3": {"Vzz_1e21_V_per_m2": 2.76, "asymmetry": 0.21, "isotope": "2H", "quadrupole_coupling_size_MHz": 0.191, "highest_NQR_line_MHz": 0.153}, "H4": {"Vzz_1e21_V_per_m2": 2.64, "asymmetry": 0.03, "isotope": "2H", "quadrupole_coupling_size_MHz": 0.183, "highest_NQR_line_MHz": 0.138}, "O1": {"Vzz_1e21_V_per_m2": -21.4, "asymmetry": 0.83, "isotope": "17O", "quadrupole_coupling_size_MHz": 13.2, "highest_NQR_line_MHz": 3.6}, "O2": {"Vzz_1e21_V_per_m2": -21.6, "asymmetry": 0.76, "isotope": "17O", "quadrupole_coupling_size_MHz": 13.4, "highest_NQR_line_MHz": 3.68}, "N1": {"Vzz_1e21_V_per_m2": -8.23, "asymmetry": 0.09, "Vzz_axis": "at 55° to its shortest bond (to C)", "isotope": "14N", "quadrupole_coupling_size_MHz": 4.07, "highest_NQR_line_MHz": 3.14}, "N2": {"Vzz_1e21_V_per_m2": -5.7, "asymmetry": 0.47, "Vzz_axis": "at 88° to the line to its nearest atom, an H", "isotope": "14N", "quadrupole_coupling_size_MHz": 2.82, "highest_NQR_line_MHz": 2.45}, "N3": {"Vzz_1e21_V_per_m2": -2.23, "asymmetry": 0.32, "Vzz_axis": "at 60° to its shortest bond (to O)", "isotope": "14N", "quadrupole_coupling_size_MHz": 1.1, "highest_NQR_line_MHz": 0.913}, "N4": {"Vzz_1e21_V_per_m2": -7.71, "asymmetry": 0.13, "Vzz_axis": "at 55° to its shortest bond (to C)", "isotope": "14N", "quadrupole_coupling_size_MHz": 3.81, "highest_NQR_line_MHz": 2.98}}}, "structure": {"cell": {"a": 4.957, "b": 17.406, "c": 6.51, "beta": 101.69}, "sites": [["C", "4e", 0.0997, 0.0056, 0.2916], ["C", "4e", 0.1214, 0.6421, 0.3178], ["C", "4e", 0.1415, 0.1363, 0.3077], ["C", "4e", 0.2673, 0.5745, 0.3811], ["H", "4e", 0.1129, 0.6112, 0.8026], ["H", "4e", 0.2599, 0.1872, 0.364], ["H", "4e", 0.4089, 0.5644, 0.9397], ["H", "4e", 0.4726, 0.5763, 0.4786], ["O", "4e", 0.0919, 0.7273, 0.8233], ["O", "4e", 0.4705, 0.7186, 0.4875], ["N", "4e", 0.1592, 0.5065, 0.3271], ["N", "4e", 0.217, 0.5619, 0.8436], ["N", "4e", 0.2358, 0.7154, 0.3798], ["N", "4e", 0.2521, 0.0688, 0.3632]], "relaxed_in": "r²SCAN+rVV10", "starting_structure": "a measured one from the Crystallography Open Database"}, "ground_state": {"method": "r²SCAN+rVV10", "program": "dft", "energy_above_hull_meV_per_atom": 386, "magnetic_order": "none"}, "notes_on_the_results": {"notes": ["By Löwdin's projections, N1's p orbital along the axis of Vzz holds 1.60 electrons, and the two across it 1.17 each on average; N2's p orbital along the axis of Vzz holds 1.59 electrons, and the two across it 1.30 each on average; N4's p orbital along the axis of Vzz holds 1.57 electrons, and the two across it 1.19 each on average. These counts move charge from anions to cations, so they compare only between sites with like neighbours, and to about 0.03 electron. In our tests such counts followed large changes of a gradient, but not always those of about 10%.", "Where the asymmetry is near 1, Vzz's sign and axis say little.", "The remaining notes are on the crystal's structure and ground state.", "Its volume ends 8% smaller than in the measured structure from which it began. The calculation leaves out thermal and zero-point expansion.", "Another structure of this formula, one from the Materials Project in space group Pnma, made of separate C₂H₂ON₂ molecules, lies 129 meV per atom below the crystal."]}, "run_times": {"this_property": ["r²SCAN+rVV10 single point with electric field gradients (56 atoms, 80 k-points): 27 s on 16 vCPUs (Intel Xeon).", "r²SCAN+rVV10 single point (56 atoms, 80 k-points): 35 s on 16 vCPUs (Intel Xeon).", "Together these used 17 vCPU-minutes."]}}